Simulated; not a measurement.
{"formula": "C4H6N7NaO2", "space_group": "P2_1/c", "property": "point defect", "of": {"defect": "C vacancy", "site": ["C", "4e", 0.3659, 0.0028, 0.7351]}, "method": {"name": "r²SCAN+rVV10 supercell at one k-point, searched from several starting structures in PBEsol, corrected for its size, and set against HSE06's band edges", "program": "VASP 6.6.1, with our DFT code for the band edges and the permittivity, and pydefect 0.10.1 for the correction"}, "notes": ["Charges from +2 to −2 were calculated, in a supercell of 160 atoms whose images lie 10.6 Å apart. There, at one mean-value k-point, away from Γ, VASP relaxed 17 defect structures with PBEsol, and then, with r²SCAN+rVV10, the best at each charge that the defect held. A relaxation stops, often at its first step in the second functional, once it is predicted to gain under 4 meV more in the first or 8 meV in the second, and that gain is counted. One that runs out of steps may have up to 50 meV left. The size correction (after Kumagai and Oba) uses a static permittivity of 3.9 to 5.0 by axis. Of three sites it is on the one that is lowest at a charge of 0, by 2.82 and 3.28 eV in PBEsol. Its other charges were started only there, and on another site its levels may differ. Of the four sites that C has, only three were calculated.", "Only the nearest neighbours are listed, so longer bonds may be left out.", "The remaining notes are on the crystal's structure and ground state.", "The gap in r²SCAN+rVV10 is typically 20 to 30% too narrow, by our tests."], "caution": "Some of these results are doubtful; see the notes after them.", "values": {"stable_charges": null, "transition_levels": null, "formation_energy_with_fermi_level_at_valence_band_top_eV": null, "formation_energy_with_fermi_level_in_mid_gap_eV": null}, "structure": {"cell": {"a": 7.972, "b": 6.94, "c": 14.892, "beta": 114.51}, "sites": [["Na", "4e", 0.1019, 0.2459, 0.0211], ["C", "4e", 0.2726, 0.1119, 0.87], ["C", "4e", 0.3309, 0.6735, 0.9516], ["C", "4e", 0.3659, 0.0028, 0.7351], ["C", "4e", 0.4754, 0.7356, 0.5356], ["O", "4e", 0.1113, 0.9475, 0.1077], ["O", "4e", 0.3429, 0.1375, 0.6618], ["N", "4e", 0.074, 0.5557, 0.8543], ["N", "4e", 0.1619, 0.6301, 0.9447], ["N", "4e", 0.1846, 0.5544, 0.8092], ["N", "4e", 0.3512, 0.1991, 0.9567], ["N", "4e", 0.3477, 0.6283, 0.8686], ["N", "4e", 0.3915, 0.0951, 0.8283], ["N", "4e", 0.4458, 0.6742, 0.6121], ["H", "4e", 0.1357, 0.5369, 0.6776], ["H", "4e", 0.1328, 0.0606, 0.8349], ["H", "4e", 0.2283, 0.6045, 0.6104], ["H", "4e", 0.2429, 0.5859, 0.2145], ["H", "4e", 0.4584, 0.1389, 0.6507], ["H", "4e", 0.4874, 0.5866, 0.2509]], "relaxed_in": "r²SCAN+rVV10", "starting_structure": "a measured one from the Crystallography Open Database"}, "ground_state": {"method": "r²SCAN+rVV10", "program": "our DFT code", "energy_above_hull_meV_per_atom": 222, "magnetic_order": "none"}, "notes_on_the_results": {"notes": ["The band edges are HSE06's, by our DFT code, 5.0 eV apart. Aligned by the mean electrostatic potential, HSE06's valence-band top lies 0.41 eV below r²SCAN+rVV10's, and its conduction-band bottom 0.49 eV above r²SCAN+rVV10's, whose gap is 4.13 eV with the supercell's settings. Unless it is said below, a deep level stays put while those edges move, so its depth changes by that edge's shift.", "The defect's levels aren't settled, since at a charge of +1 and −1 a run didn't finish or didn't settle.", "The study goes on without counting those runs of the defect, so none of the numbers below is settled. The states that are counted give no level in the gap.", "At a charge of 0, one H atom nearby moves 1.7 Å, into the empty site, and then has 1 O at 0.97 Å, while one other H atom moves 1.4 Å, and 4 atoms have between them formed 1 H–O bond of 0.97 Å and 1 H–N bond of 1.05 Å.", "Formation energy, not settled: −0.77 eV with the Fermi level in mid-gap (−0.77 eV at the valence-band top and −0.77 eV at the conduction-band bottom), with a chemical potential, counted from the element at 0 K, of 0.00 eV for C, in equilibrium with elemental C and solid C₃H₆N₆. By these energies the crystal can't form from H₂, N₂ and O₂ at 1000 K and 1 bar (−0.71 eV for H, −1.03 eV for N and −1.10 eV for O), so, of the growths that its competing phases allow, the one that needs the least of those gases is taken, whether or not it is the best. Where the energy is below zero, the defect would form until it had moved the Fermi level. These energies put the crystal 218 meV per atom above its competing phases of other formulas, so it is taken as level with them, which narrows the chemical potentials' range or fixes them.", "At a charge of +1 and −1 at least one starting structure didn't settle, or rearranged the whole cell, and is left out."], "on_the_method": {"known_error": "This sort of defect wasn't checked systematically, but donors' levels deeper than 0.1 eV were 0.4 eV from measured ones on average, and anion vacancies' 0.6 eV; formation energies were 0.5 eV off for Schottky and Frenkel pairs, nearly all in halides, and a like calculation of neutral oxygen vacancies was 0.8 eV off."}}, "run_times": {"this_property": ["Our DFT code, r²SCAN single point, 2 runs (80 atoms): 11 s (18 k-points) and 20 s (60 k-points) on 16 vCPUs (AMD EPYC).", "Our DFT code, r²SCAN single point with band energies, 7 runs (80 atoms): from 12 s (18 k-points, bands at 10 k-points) to 35 s (18 k-points, bands at 67 k-points) on 16 vCPUs (AMD EPYC), summing to 2.5 min.", "Our DFT code, HSE06 single point with band energies (80 atoms, 8 k-points, bands at 3 k-points): 3.2 min on 32 vCPUs (AMD EPYC).", "Our DFT code, r²SCAN DFPT Γ-point phonons, permittivity and Born charges with their ground state (80 atoms, 18 k-points, further k-points of its own for the field's response): 5.9 min on 16 vCPUs (AMD EPYC).", "pydefect, finite-size charge corrections, 15 runs: 2 to 4 s each on 4 vCPUs, summing to 46 s.", "Its runs, timed or not, include those on the perfect crystal, and any on an element, but not those behind its hull of competing phases."]}}